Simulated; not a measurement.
{"formula": "MgPd4In3", "space_group": "I4/mmm", "property": "relaxed structure and formation energy", "method": {"name": "r²SCAN", "program": "dft", "known_error": "On alloys and other crystals with few anions or none in our tests, it missed measured formation enthalpies by 0.05 eV per atom and volumes by 1.5% on average. Its competing phases and elements may have used one too. Put on one zero, their energies agreed within 0.13 meV per atom in nine of ten, but about one magnetic run in fifty ended in another state."}, "notes": ["A learned potential took the relaxation's first steps, and DFT finished it. No distortion of lower symmetry was looked for, except any that an order of spins or orbitals brings, so the crystal may be unstable against one.", "The hull is built from a list of measured and predicted phases of these elements, in the same method. Most of those were relaxed by a learned potential and then loosely by DFT, which in a few left the potential's cell as it was.", "In our tests the cohesive energies of 22 transition metals missed by 0.4 eV per atom on average, and a compound carries its elements' errors in proportion.", "The states at the Fermi level are averaged over about 0.1 eV.", "A label such as In1 counts that element's sites, in the structure's order.", "The formation energy is relative to hcp Mg, fcc Pd (ferromagnetic in r²SCAN, unlike the real metal; the moments lower that metal by about 10 meV per Pd atom) and tetragonal In.", "Our list of phases has no other structure of this formula, so none was compared."], "values": {"formation_energy_eV_per_atom": -0.64, "energy_above_hull_meV_per_atom": 2, "cohesive_energy_eV_per_atom": 3.8, "band_gap_eV": 0.0, "states_at_fermi_level_per_eV_per_atom": 0.31, "unenhanced_sommerfeld_coefficient_mJ_per_K2_per_mol_of_atoms": 0.73, "density_g_per_cm3": 9.67, "volume_Å3_per_atom": 17.04, "magnetic_order": "none", "dimensions_of_bonding": 3, "is_polar": false, "nearest_neighbours_Å": {"Pd–In": 2.8, "Mg–Pd": 2.81}, "neighbours": {"Mg": "8 Pd at 2.81 Å and 6 In (2 at 3.21 and 4 at 3.25 Å)", "Pd": "6 In (2 at 2.80, 2 at 2.81 and 2 at 2.82 Å), 2 Mg at 2.81 Å and 6 Pd (1 at 3.23, 1 at 3.24 and 4 at 3.25 Å)", "In1": "8 Pd at 2.81 Å, 4 Mg at 3.25 Å and 2 In at 3.26 Å", "In2": "8 Pd (4 at 2.80 and 4 at 2.82 Å), 1 Mg at 3.21 Å and 5 In (4 at 3.25 and 1 at 3.26 Å)"}, "lowest_mixture_of_other_formulas": [{"formula": "MgPd3In2", "space_group": "P-3m1", "share_of_atoms": 0.75, "formation_energy_eV_per_atom": -0.665, "structure_is_by_analogy": true}, {"formula": "Pd13In9", "space_group": "P-3m1", "share_of_atoms": 0.131, "formation_energy_eV_per_atom": -0.588, "structure_is_by_analogy": true}, {"formula": "Pd2In3", "space_group": "P-3m1", "share_of_atoms": 0.119, "formation_energy_eV_per_atom": -0.556, "structure_is_from": "the Materials Project"}], "energy_above_that_mixture_meV_per_atom": 2}, "structure": {"cell": {"a": 4.591, "c": 12.94}, "sites": [["Mg", "2a", 0, 0, 0], ["Pd", "8g", 0, 0.5, 0.1248], ["In", "2b", 0, 0, 0.5], ["In", "4e", 0, 0, 0.2482]], "relaxed_in": "r²SCAN", "before_relaxation": {"source": "a calculated one from the Alexandria database", "space_group": "I4/mmm", "cell": {"a": 4.593, "c": 13.264}, "sites": [["Mg", "2a", 0, 0, 0], ["Pd", "8g", 0, 0.5, 0.124], ["In", "2b", 0, 0, 0.5], ["In", "4e", 0, 0, 0.2477]]}}, "notes_on_the_results": {"notes": ["The relaxed crystal is itself among the listed phases, one from Alexandria.", "No lower state came from starting with parallel spins."]}, "run_times": {"relaxation_and_ground_state": ["The learned potential PET-MAD, first guess at the structure, which DFT may not use (8 atoms): 15 s on 4 vCPUs (AMD EPYC).", "r²SCAN single point, 5 runs (8 atoms): from 8 s (75 k-points, spin-polarised) to 22 s (800 k-points) on 4 vCPUs (AMD EPYC), summing to 65 s.", "r²SCAN relaxation (8 atoms, 256 k-points, 6 steps): 18 s on 4 vCPUs (AMD EPYC).", "r²SCAN single point with band energies (8 atoms, 400 k-points, bands at 153 k-points): 25 s on 4 vCPUs (AMD EPYC).", "Together these used 8.2 vCPU-minutes."]}}